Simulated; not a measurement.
{"material": "Immm Nb₃B₄(101) on P6/mmm NbAu₂(10-11)", "family": "joints between two conductors", "design": {"substrate": "NbAu2", "film": "Nb3B4", "fit": 1}, "method": "One abrupt interface between two stoichiometric slabs in vacuum, at 0 K, with the film strained to the substrate. Indices are on the axes of each space group's standard setting. Each crystal was relaxed beforehand in r²SCAN+rVV10 in VASP. The learned potential PET-MAD ranked its faces and endings, and with D3 chose the arrangement, and but for magnetic metals and some other magnets set the film's thinning and inner displacements and each slab's far face, which DFT holds as they are. r²SCAN+rVV10 in our DFT code (PAW, 480 eV, dipole correction) relaxed up to 6 Å on each side of the interface, and the same atoms of each slab alone, for up to three pairs of endings. The values are those of the pair with the highest work of separation less the cost of its two cuts, which is the potential's less what the bare slabs gain in DFT.", "check_against_measurements": {"summary": "The works were compared with published values for 30 pairs. The 6 pairs of solid elements, whose values rest on estimated surface energies, were 0.27 J/m² off (root mean square), but the 24 of a metal on a carbide, nitride or boride, mostly measured as liquid drops and then raised by 28% (the median by which the solid metals' calculated surface energies exceed their liquids' measured surface tensions), were 1.3 J/m² too high on average, and their differences hardly beat predicting none (1.15 against 1.26 J/m²). The work functions of 41 faces, nearly all of elements, were 0.31 eV off, and 0.11 eV too low on average. Works between other compounds, and the distance, are unchecked. About a fifth of the library was added after this comparison: most of its magnets, ordered alloys and semimetals, every crystal of over 24 atoms, and those with Pr, Nd or a noble gas.", "properties": {"work of separation": {"bar": "missed, with an error in a change of 1.18 J/m², against a bar of 0.45 and 1.44 for predicting no change", "least_change_taken_as_resolved": "1.45 J/m²"}, "contact potential": {"bar": "missed, with an error in a change of 0.41 eV, against a bar of 0.30 and 0.82 for predicting no change", "least_change_taken_as_resolved": "0.45 eV"}}}, "warnings": ["Nothing tests how far the two crystals would react in time, or whether this interface could be grown. Other faces, endings or oxygen contents can give very different values."], "caution": "Some of these results are doubtful; see the notes after them.", "substrate": {"formula": "NbAu2", "space_group": "P6/mmm", "lattice_lengths_A": [4.65, 4.65, 2.733], "face": "(10-11)", "cells_in_the_ending": 1, "outer_planes_before_relaxing": "Au, Nb at 0.4 Å, Au at 0.8 Å, Au at 2.3 Å", "on_the_relaxed_bare_face": "each element's outermost atom lies at a depth of 0.0 Å for Au and 1.0 Å for Nb", "bare_work_function_eV": 4.88}, "film": {"formula": "Nb3B4", "space_group": "Immm", "lattice_lengths_A": [3.141, 3.298, 14.069], "face": "(101)", "cells_in_the_ending": 1, "outer_planes_before_relaxing": "B, Nb at 0.4 Å, B at 0.8 Å, Nb at 1.4 Å", "on_the_relaxed_bare_face": "each element's outermost atom lies at a depth of 0.0 Å for B and 0.3 Å for Nb", "note": "The lattice lengths are the unstrained crystal's, and the bare levels the strained film's.", "bare_work_function_eV": 4.59}, "fit": "3 cells of Nb₃B₄(101) on 3 of NbAu₂(10-11), with [13-1] along [1-10-1], in 67.9 Å² and 138 atoms; the film is strained by −1.6% and −3.2% in the plane and +1.1% along its normal", "values": {"work_of_separation_J_per_m2": 4.04, "shortest_distance_across_A": 2.18, "contact_potential_eV": -0.3}, "standard_errors": {}, "definitions": {"work_of_separation_J_per_m2": "The energy to part the interface into two relaxed slabs, with the film still strained.", "shortest_distance_across_A": "The shortest distance between an atom of the substrate and one of the film.", "contact_potential_eV": "The film's work function less the substrate's, on the bare faces that join."}, "search": ["the learned potential PET-MAD, with D3's dispersion, relaxed 40 placings of 3 pairs of endings, and has a work of separation of 4.50 J/m² for this one", "NbAu₂ ends, before relaxing and in one cell of its face, in Au, Nb at 0.4 Å, Au at 0.8 Å, Au at 2.3 Å", "Nb₃B₄ ends, before relaxing and in one cell of its face, in B, Nb at 0.4 Å, B at 0.8 Å, Nb at 1.4 Å"], "other_endings": ["in the same DFT with Nb₃B₄ ending in B, Nb at 0.4 Å, B at 0.9 Å, Nb at 1.3 Å, which ranks 0.32 J/m² behind: contact potential −0.66 eV and work of separation 3.76 J/m², with a bare work function of 4.23 eV for Nb₃B₄ and B–Au nearest across (its joined cell's furthest atom, of Au, moved 1.36 Å; less sure, for a rearranged joined cell and a rearranged bare slab)", "in the same DFT with Nb₃B₄ ending in Nb, B at 0.4 Å, B at 0.8 Å, Nb at 1.1 Å, which ranks 0.50 J/m² behind: contact potential −0.89 eV and work of separation 3.54 J/m², with a bare work function of 3.99 eV for Nb₃B₄ and B–Nb nearest across (its joined cell's furthest atom, of Au, moved 1.18 Å; less sure, for a rearranged bare slab)"], "bonding": "shortest distance across 2.18 Å (B–Au, the film's atom first); contacts within 1.17 times their covalent radii and 0.7 Å of both atoms' shortest: B–Au 10.3 per nm² at 2.18–2.51 Å, B–Nb 8.8 per nm² at 2.32–2.65 Å, Nb–Au 13.3 per nm² at 2.70–3.12 Å, Nb–Nb 8.8 per nm² at 2.81–2.99 Å", "structure": {"cell_A": [[6.976, 4.867, 0.0], [-6.976, 4.867, 0.0], [0.0, 0.0, 38.4]], "symbols": "Au Nb Au Au Nb Au Au Nb Au Au Nb Au Au Nb Au Au Nb Au Au Nb Au Au Nb Au Au Nb Au Au Nb Au Au Nb Au Au Nb Au Au Nb Au Au Nb Au Au Nb Au Au Nb Au Au Nb Au Au Nb Au Nb B B Nb B Nb B Nb B B Nb B Nb B Nb B B Nb B Nb B Nb B B Nb B Nb B Nb B B Nb B Nb B Nb B B Nb B Nb B Nb B B Nb B Nb B Nb B B Nb B Nb B Nb B B Nb B Nb B Nb B B Nb B Nb B Nb B B Nb B Nb B Nb B B Nb B Nb B", "substrate_atoms": 54, "positions_from_the_learned_potential_A": [[-4.65, 4.68, 6.69], [-0.0, 7.76, 7.24], [2.33, 6.01, 7.23], [2.32, 8.05, 9.0], [-0.0, 6.2, 9.29], [-0.0, 9.22, 9.66], [2.33, 6.49, 11.24], [-4.65, 4.61, 11.59], [0.0, 7.59, 11.97], [2.33, 4.95, 13.48], [2.32, 7.95, 13.79], [-0.0, 6.02, 14.32], [0.0, 8.18, 15.95], [2.39, 6.37, 15.96], [-4.57, 4.5, 16.29], [-0.0, 6.16, 19.4], [-2.42, 4.72, 18.29], [1.95, 7.72, 18.3], [4.65, 4.68, 6.69], [2.32, 2.9, 7.24], [-2.32, 6.01, 7.23], [-2.33, 8.05, 9.0], [-4.65, 6.2, 9.29], [2.32, 4.35, 9.66], [-2.33, 6.49, 11.24], [4.65, 4.61, 11.59], [2.33, 2.73, 11.97], [-2.33, 4.95, 13.48], [-2.31, 7.95, 13.84], [-4.66, 6.09, 14.18], [2.2, 3.37, 15.79], [-2.39, 6.41, 15.99], [4.63, 4.56, 16.42], [2.2, 1.67, 18.04], [-0.01, 9.64, 19.25], [-2.18, 7.7, 18.47], [0.0, 4.68, 6.69], [-2.33, 2.9, 7.24], [0.0, 1.14, 7.23], [-0.0, 3.18, 9.0], [4.65, 6.2, 9.29], [-2.33, 4.35, 9.66], [-0.0, 1.63, 11.24], [0.0, 4.61, 11.59], [-2.33, 2.73, 11.97], [-0.0, 0.08, 13.48], [-0.0, 3.04, 13.92], [4.66, 6.06, 14.19], [-2.17, 3.31, 15.85], [-0.0, 1.47, 16.19], [-0.02, 4.71, 16.8], [-2.25, 1.71, 18.3], [2.41, 4.72, 18.23], [0.07, 3.04, 19.25], [2.7, 3.09, 31.71], [-2.78, 3.09, 31.25], [-1.11, 3.09, 30.88], [0.51, 1.47, 30.63], [-4.06, 3.09, 30.01], [4.71, 6.33, 29.6], [-0.49, 3.09, 29.19], [1.89, 3.09, 28.67], [-3.47, 3.09, 28.25], [-1.75, 3.09, 27.86], [-0.15, 1.47, 27.49], [-4.72, 6.33, 26.93], [4.03, 6.33, 26.52], [-1.17, 3.1, 26.11], [1.24, 3.08, 25.55], [-4.13, 3.08, 25.17], [-2.42, 3.09, 24.78], [-0.82, 1.47, 24.41], [1.59, 1.46, 23.86], [3.38, 6.34, 23.43], [-1.82, 3.08, 23.02], [0.56, 3.08, 22.45], [-4.81, 6.33, 22.1], [-3.09, 3.1, 21.7], [-1.45, 1.46, 21.23], [0.92, 1.41, 20.8], [-4.33, 4.74, 20.43], [-2.6, 3.16, 20.01], [-4.28, 4.71, 31.71], [4.2, 4.71, 31.25], [5.86, 4.71, 30.88], [0.51, 7.96, 30.63], [2.92, 4.71, 30.01], [-2.27, 7.95, 29.6], [6.49, 4.71, 29.19], [-5.08, 4.71, 28.67], [3.5, 4.71, 28.25], [5.22, 4.71, 27.86], [-0.15, 7.96, 27.49], [2.25, 7.95, 26.93], [4.03, 3.09, 26.52], [5.81, 4.72, 26.11], [-5.73, 4.7, 25.55], [2.85, 4.71, 25.17], [4.56, 4.71, 24.78], [-0.81, 7.96, 24.41], [1.59, 7.95, 23.85], [3.39, 3.08, 23.44], [5.16, 4.71, 23.0], [-6.42, 4.71, 22.48], [2.16, 7.96, 22.09], [3.92, 4.7, 21.69], [-1.43, 7.97, 21.27], [0.92, 8.01, 20.76], [2.73, 6.31, 20.48], [4.42, 4.7, 19.91], [2.7, 6.33, 31.71], [-2.78, 6.33, 31.25], [-1.11, 6.33, 30.88], [0.51, 4.71, 30.63], [-4.06, 6.33, 30.01], [-2.27, 4.71, 29.6], [-0.49, 6.33, 29.19], [1.89, 6.33, 28.67], [-3.47, 6.33, 28.25], [-1.75, 6.33, 27.86], [-0.15, 4.71, 27.49], [2.25, 4.71, 26.93], [-2.95, 4.71, 26.52], [-1.17, 6.34, 26.11], [1.24, 6.32, 25.55], [-4.13, 6.33, 25.17], [-2.41, 6.33, 24.78], [-0.81, 4.71, 24.4], [1.6, 4.71, 23.85], [-3.59, 4.71, 23.44], [-1.82, 6.33, 23.02], [0.56, 6.33, 22.44], [2.2, 4.7, 22.1], [-3.07, 6.33, 21.71], [-1.46, 4.69, 21.3], [1.0, 4.67, 20.76], [2.72, 3.09, 20.46], [-2.59, 6.25, 20.05]], "relaxed_positions_A": [[-4.65, 4.68, 6.69], [-0.0, 7.76, 7.24], [2.33, 6.01, 7.23], [2.32, 8.05, 9.0], [-0.0, 6.2, 9.29], [-0.0, 9.22, 9.66], [2.33, 6.49, 11.24], [-4.65, 4.61, 11.59], [0.0, 7.59, 11.97], [2.33, 4.95, 13.48], [2.32, 7.96, 13.8], [-0.01, 6.03, 14.33], [-0.0, 8.2, 15.93], [2.39, 6.43, 15.97], [-4.6, 4.52, 16.32], [-0.04, 6.07, 19.31], [-2.44, 4.71, 18.29], [1.89, 7.74, 18.33], [4.65, 4.68, 6.69], [2.32, 2.9, 7.24], [-2.32, 6.01, 7.23], [-2.33, 8.05, 9.0], [-4.65, 6.2, 9.29], [2.32, 4.35, 9.66], [-2.33, 6.49, 11.24], [4.65, 4.61, 11.59], [2.33, 2.73, 11.97], [-2.33, 4.95, 13.48], [-2.31, 7.98, 13.81], [-4.66, 6.09, 14.19], [2.25, 3.38, 15.77], [-2.38, 6.44, 16.0], [4.64, 4.55, 16.43], [2.21, 1.67, 18.06], [-0.0, 9.66, 19.27], [-2.17, 7.73, 18.49], [0.0, 4.68, 6.69], [-2.33, 2.9, 7.24], [0.0, 1.14, 7.23], [-0.0, 3.18, 9.0], [4.65, 6.2, 9.29], [-2.33, 4.35, 9.66], [-0.0, 1.63, 11.24], [0.0, 4.61, 11.59], [-2.33, 2.73, 11.97], [0.0, 0.08, 13.48], [0.0, 3.08, 13.89], [4.66, 6.06, 14.21], [-2.23, 3.34, 15.82], [-0.02, 1.54, 16.1], [-0.01, 4.63, 16.76], [-2.28, 1.7, 18.28], [2.39, 4.74, 18.2], [0.04, 3.02, 19.19], [2.69, 3.11, 31.77], [-2.78, 3.11, 31.31], [-1.12, 3.11, 30.94], [0.5, 1.49, 30.69], [-4.06, 3.11, 30.07], [4.7, 6.35, 29.66], [-0.49, 3.11, 29.25], [1.89, 3.11, 28.73], [-3.48, 3.11, 28.31], [-1.76, 3.11, 27.91], [-0.15, 1.49, 27.55], [-4.73, 6.35, 26.99], [4.02, 6.36, 26.57], [-1.17, 3.12, 26.17], [1.24, 3.1, 25.61], [-4.13, 3.1, 25.21], [-2.42, 3.11, 24.83], [-0.82, 1.48, 24.44], [1.6, 1.48, 23.9], [3.38, 6.35, 23.47], [-1.83, 3.1, 23.04], [0.56, 3.11, 22.5], [-4.81, 6.36, 22.13], [-3.09, 3.11, 21.73], [-1.45, 1.49, 21.25], [0.91, 1.45, 20.84], [-4.33, 4.76, 20.45], [-2.58, 3.18, 20.03], [-4.28, 4.73, 31.77], [4.19, 4.73, 31.31], [5.86, 4.73, 30.94], [0.5, 7.98, 30.69], [2.91, 4.73, 30.07], [-2.27, 7.98, 29.66], [6.48, 4.73, 29.25], [-5.09, 4.73, 28.73], [3.5, 4.73, 28.31], [5.22, 4.73, 27.91], [-0.15, 7.98, 27.55], [2.25, 7.97, 26.99], [4.02, 3.11, 26.57], [5.8, 4.74, 26.17], [-5.74, 4.72, 25.61], [2.85, 4.73, 25.21], [4.55, 4.73, 24.82], [-0.82, 7.98, 24.45], [1.6, 7.97, 23.9], [3.38, 3.1, 23.47], [5.15, 4.73, 23.0], [-6.41, 4.74, 22.52], [2.17, 7.98, 22.12], [3.92, 4.72, 21.7], [-1.43, 7.98, 21.28], [0.93, 8.03, 20.81], [2.71, 6.34, 20.49], [4.42, 4.73, 19.91], [2.69, 6.35, 31.77], [-2.78, 6.35, 31.31], [-1.12, 6.36, 30.94], [0.5, 4.73, 30.69], [-4.06, 6.35, 30.07], [-2.27, 4.73, 29.66], [-0.49, 6.36, 29.25], [1.89, 6.35, 28.73], [-3.48, 6.35, 28.31], [-1.76, 6.36, 27.91], [-0.15, 4.73, 27.55], [2.25, 4.73, 26.99], [-2.95, 4.73, 26.57], [-1.17, 6.37, 26.17], [1.24, 6.34, 25.61], [-4.13, 6.35, 25.21], [-2.42, 6.35, 24.83], [-0.82, 4.73, 24.45], [1.61, 4.73, 23.89], [-3.6, 4.73, 23.47], [-1.82, 6.35, 23.04], [0.57, 6.36, 22.5], [2.2, 4.73, 22.11], [-3.08, 6.36, 21.74], [-1.47, 4.71, 21.34], [0.98, 4.7, 20.79], [2.7, 3.12, 20.47], [-2.57, 6.27, 20.06]], "largest_force_eV_per_A": 0.011}, "notes_on_the_results": {"warnings": ["The joined cell has rearranged, moving an atom of Au in NbAu₂ by 1.5 Å, and another search could end elsewhere.", "Alone, the slab of NbAu₂ has rearranged, moving an atom of Au by 1.6 Å, much as in the joined cell. Its bare levels are that slab's, and the work is measured against it."]}, "run_times": ["structure search with the learned potential PET-MAD and D3 (138 atoms): 192 s on 16 vCPUs (Intel Xeon).", "r²SCAN+rVV10 relaxation of a slab in our DFT code, 7 runs (54 to 138 atoms): 43 to 366 s each on 16 vCPUs (AMD EPYC, Intel Xeon).", "r²SCAN+rVV10 single point of a slab in our DFT code, 7 runs (54 to 138 atoms): 32 to 401 s each on 16 vCPUs (Intel Xeon)."]}